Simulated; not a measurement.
{"material": "amorphous SiO₂/largely crystalline HfO₂ with an oxide layer of 75% Li and 25% Al", "family": "dipole layers between amorphous silica and largely crystalline hafnia", "design": {"dopant": "Al", "codopant": "Li", "share": 75}, "added_cations_1e14_per_cm2": {"Al": 1.81, "Li": 5.44}, "method": "Learned potentials made this structure. NEP89 quenched the two films, and PET-MAD relaxed them, and then, with every mass set to 25 u, melted the middle of the stack at 5000 K, held it at 3200 K for 4.5 ps, cooled it to 1400 K in 9 ps and then to 100 K, and relaxed it. r²SCAN at 500 eV (PAW, Γ point, dipole correction) then relaxed it for up to 12 steps, towards 0.12 eV/Å. Atoms tagged 0 stayed where the potentials put them, and those tagged 2 moved as one body. The undoped stacks' and crystalline oxides' values were calculated beforehand in the DFT code, with the same PAW files. A threshold shift is the vacuum step of a blank, which is the same stack with a layer of HfO₂, less this stack's.", "check_against_measurements": "This method missed its check: for six elements, differences between mean shifts were 0.32 V off, where 0.25 was allowed and predicting no change gives 0.44. That supports a large change's direction, and not its size. The other quantities are unchecked. Measured with Al alone, in other stacks: +40 mV for each 10¹⁴/cm² (Suarez-Segovia et al., IEEE Electron Device Letters), and +0.12 V for 0.56 nm of its oxide (Zheng et al., IEEE Transactions on Electron Devices, 2022). No measured shift was compared for Li.", "limits": "There is no silicon channel, gate metal or fixed charge, and the layer was put at the interface by hand. The potentials have no explicit long-range electrostatics. PET-MAD's energies favour large dipoles more than r²SCAN's do, so it probably exaggerates differences between layers. The slab's free faces can set its gap. The melt's height is fixed by an assumed volume for each oxide, which the added thickness mostly repeats.", "note": "This is one small glass. Its step scatters from glass to glass by 0.6 to 1.2 V, depending on the layer, so only the mean of many is a prediction. A state's shares are as the DFT code divides it among the atoms, and another division would give other shares.", "zero_of_the_shifts": "The blank only adds HfO₂ to HfO₂, which should shift nothing, yet its vacuum step lies 0.26 ± 0.05 V from that of the stack with no layer, for an unknown cause. So the zero of these shifts is unsure by about that much, and those from the blank were mostly more negative than the measured ones.", "threshold_shift_of_all_cells_V": {"mean": -0.633, "standard_error": 0.081, "cells": 126, "mean_from_the_stack_with_no_layer": -0.372}, "r2SCAN": {"vacuum_step_hafnia_less_silica_eV": -1.041, "slab_gap_eV": 3.636, "highest_filled_state_shares": {"O": 0.93, "Si": 0.05, "Hf": 0.0, "Al": 0.0, "Li": 0.02}, "lowest_empty_state_shares": {"O": 0.41, "Si": 0.0, "Hf": 0.58, "Al": 0.0, "Li": 0.0}, "threshold_shift_V": 0.245, "largest_force_left_eV_per_angstrom": 0.114, "dopants": {"Al": {"effective_coordination_number": 3.94, "oxygen_bond_angstrom": 1.757, "share_of_its_oxygens_on_Si": 0.29, "share_of_its_oxygens_on_Hf": 0.71}, "Li": {"effective_coordination_number": 2.65, "oxygen_bond_angstrom": 1.891, "share_of_its_oxygens_on_Si": 0.31, "share_of_its_oxygens_on_Hf": 0.69}}, "Si_O_Si_bridges": 45, "oxygens_on_one_Si": 6, "O_O_bonds": 0}, "structure_from_the_learned_potentials": {"cell_angstrom": [10.5, 10.5, 28.0], "elements": "O Si O O Si O O O Si O O O Si Si O O Si O O Si Si Si O O O O O O O Si Si O O Si O Si Si O Si O O O O O O O Si O O Si O Si O Si O Si O O O Si O O O Si O O Si Si O O O O O O Hf O O Hf O Hf O Hf O O Hf O O O O O O Hf O O Hf Hf O O Hf O Hf O O O O O O Hf Hf Hf O Hf O Hf Hf O Hf O O O O Hf O O O Hf Hf O O Hf O O O Hf O O Hf O O O Hf O O O Al O O Li Al O O Li Li Li O Li Li O", "tags": "11101001111001111000000001101101110011010000100011111010011010010000101122212222121121212211212111112211211111222112112211221221122212111222122111111111111111", "positions_angstrom": [[0.378, 8.123, 12.583], [0.176, 9.41, 11.621], [6.009, 6.224, 9.326], [5.727, 4.44, 7.558], [4.015, 8.148, 11.892], [9.86, 3.636, 6.158], [4.069, 10.345, 7.897], [7.413, 8.131, 10.816], [0.56, 1.544, 12.283], [6.913, 3.928, 9.962], [8.72, 6.51, 12.824], [3.89, 1.062, 5.554], [5.192, 7.603, 6.342], [6.089, 1.397, 11.245], [1.197, 4.349, 9.9], [3.306, 5.684, 9.281], [1.646, 5.752, 9.416], [2.062, 2.992, 5.907], [9.553, 6.292, 6.316], [6.739, 4.906, 8.715], [4.602, 10.347, 6.351], [10.162, 10.208, 6.784], [0.714, 2.523, 8.094], [4.682, 3.587, 5.47], [3.867, 2.398, 7.813], [7.617, 9.123, 13.491], [1.537, 9.726, 10.8], [0.279, 1.008, 5.987], [8.948, 2.425, 9.254], [8.443, 8.62, 9.633], [3.622, 2.554, 6.193], [1.294, 6.915, 10.524], [2.205, 1.341, 12.367], [6.75, 8.878, 12.111], [6.201, 0.14, 6.519], [4.479, 6.776, 9.186], [1.316, 6.857, 12.128], [0.379, 1.668, 10.64], [4.22, 1.172, 8.839], [3.066, 1.12, 9.968], [7.399, 4.626, 5.582], [4.439, 8.884, 5.644], [8.222, 4.952, 8.029], [5.248, 6.187, 5.548], [5.592, 1.35, 9.655], [1.017, 6.368, 8.024], [5.783, 4.693, 5.965], [9.318, 7.638, 8.652], [0.642, 5.493, 12.698], [9.516, 5.123, 12.673], [3.719, 9.742, 12.042], [2.704, 0.232, 11.293], [10.419, 0.113, 12.659], [8.778, 4.847, 6.482], [5.465, 7.941, 12.62], [7.301, 9.563, 7.022], [8.658, 9.953, 6.243], [0.366, 2.672, 13.38], [2.88, 7.181, 12.574], [10.303, 7.266, 7.408], [7.6, 1.973, 11.405], [10.142, 0.188, 8.338], [4.367, 7.405, 7.712], [8.228, 3.162, 10.516], [7.586, 9.566, 8.624], [0.325, 8.695, 6.754], [10.347, 1.604, 9.105], [0.586, 2.57, 6.479], [9.119, 4.187, 11.401], [6.732, 8.081, 6.619], [9.494, 9.41, 10.56], [4.223, 7.896, 10.316], [8.725, 9.341, 20.516], [5.226, 6.618, 20.715], [1.727, 8.092, 22.101], [8.477, 9.126, 16.158], [3.468, 1.696, 22.524], [10.472, 0.256, 20.994], [5.219, 4.088, 20.518], [10.473, 5.504, 21.001], [0.056, 5.258, 18.762], [5.228, 8.091, 22.105], [5.066, 2.3, 12.089], [6.166, 4.363, 14.15], [6.974, 0.254, 21.002], [3.736, 5.446, 18.913], [6.972, 1.694, 22.53], [7.087, 0.061, 18.9], [10.476, 9.387, 22.468], [1.724, 6.617, 20.713], [9.884, 10.473, 18.658], [8.516, 4.633, 18.362], [1.722, 1.368, 20.709], [10.428, 7.004, 15.238], [8.72, 2.84, 22.106], [1.156, 3.566, 18.049], [4.734, 5.935, 16.312], [9.046, 4.34, 14.052], [8.507, 1.464, 18.372], [4.102, 0.759, 18.747], [1.72, 2.84, 22.102], [6.979, 9.387, 22.478], [0.67, 2.506, 16.387], [8.434, 4.114, 16.422], [3.475, 6.948, 22.524], [5.239, 3.076, 16.904], [3.056, 3.062, 18.05], [4.993, 2.67, 18.8], [0.422, 6.613, 17.072], [5.143, 6.576, 18.165], [10.472, 1.693, 22.526], [3.474, 5.505, 21.0], [8.725, 6.618, 20.714], [9.606, 2.617, 15.129], [3.705, 4.243, 16.336], [8.723, 1.371, 20.712], [5.285, 9.703, 18.183], [3.973, 8.206, 18.208], [3.478, 9.39, 22.476], [10.477, 6.945, 22.529], [9.818, 2.911, 18.611], [8.545, 8.7, 18.136], [5.231, 9.338, 20.52], [5.224, 1.367, 20.716], [7.061, 2.834, 18.806], [8.727, 8.091, 22.102], [6.973, 5.503, 21.003], [1.767, 5.033, 16.733], [7.356, 6.524, 15.259], [3.473, 0.254, 20.999], [6.963, 4.136, 22.479], [1.73, 9.339, 20.515], [8.974, 6.785, 17.743], [5.22, 2.842, 22.104], [5.749, 10.246, 16.386], [0.909, 8.296, 17.77], [7.351, 0.251, 15.048], [8.714, 4.09, 20.521], [6.977, 6.944, 22.53], [1.72, 4.089, 20.519], [8.733, 7.655, 14.532], [10.465, 4.136, 22.475], [3.469, 4.139, 22.476], [3.69, 3.365, 14.556], [5.271, 2.92, 13.744], [6.647, 8.105, 18.275], [8.7, 1.289, 14.065], [2.227, 3.04, 9.384], [7.581, 4.816, 15.005], [5.937, 1.496, 14.496], [6.809, 5.495, 18.904], [0.822, 10.099, 17.591], [2.25, 8.156, 19.04], [5.555, 6.289, 14.545], [8.342, 1.42, 16.448], [4.885, 1.373, 15.976], [2.215, 3.103, 13.505], [6.242, 10.335, 11.668]]}, "structure_after_r2SCAN": {"cell_angstrom": [10.5, 10.5, 28.0], "elements": "O Si O O Si O O O Si O O O Si Si O O Si O O Si Si Si O O O O O O O Si Si O O Si O Si Si O Si O O O O O O O Si O O Si O Si O Si O Si O O O Si O O O Si O O Si Si O O O O O O Hf O O Hf O Hf O Hf O O Hf O O O O O O Hf O O Hf Hf O O Hf O Hf O O O O O O Hf Hf Hf O Hf O Hf Hf O Hf O O O O Hf O O O Hf Hf O O Hf O O O Hf O O Hf O O O Hf O O O Al O O Li Al O O Li Li Li O Li Li O", "tags": "11101001111001111000000001101101110011010000100011111010011010010000101122212222121121212211212111112211211111222112112211221221122212111222122111111111111111", "positions_angstrom": [[0.391, 8.045, 12.582], [0.192, 9.335, 11.62], [6.002, 6.217, 9.326], [5.727, 4.44, 7.558], [4.008, 8.101, 11.884], [9.86, 3.636, 6.158], [4.069, 10.345, 7.897], [7.428, 8.029, 10.759], [0.569, 1.468, 12.259], [6.911, 3.917, 9.955], [8.739, 6.377, 12.728], [3.89, 1.062, 5.554], [5.192, 7.603, 6.342], [6.099, 1.288, 11.183], [1.222, 4.325, 9.878], [3.312, 5.677, 9.274], [1.654, 5.735, 9.4], [2.062, 2.992, 5.907], [9.553, 6.292, 6.316], [6.739, 4.906, 8.715], [4.602, 10.347, 6.351], [10.162, 10.208, 6.784], [0.714, 2.523, 8.094], [4.682, 3.587, 5.47], [3.867, 2.398, 7.813], [7.639, 8.962, 13.416], [1.553, 9.675, 10.797], [0.279, 1.008, 5.987], [8.931, 2.392, 9.214], [8.447, 8.607, 9.623], [3.622, 2.554, 6.193], [1.288, 6.88, 10.516], [2.211, 1.304, 12.34], [6.757, 8.765, 12.045], [6.201, 0.14, 6.519], [4.479, 6.776, 9.186], [1.318, 6.779, 12.116], [0.374, 1.63, 10.631], [4.22, 1.172, 8.839], [3.077, 1.085, 9.968], [7.399, 4.626, 5.582], [4.439, 8.884, 5.644], [8.222, 4.952, 8.029], [5.248, 6.187, 5.548], [5.624, 1.305, 9.592], [1.017, 6.368, 8.024], [5.783, 4.693, 5.965], [9.318, 7.638, 8.652], [0.68, 5.387, 12.662], [9.55, 4.999, 12.631], [3.715, 9.692, 12.075], [2.724, 0.184, 11.29], [10.461, 0.036, 12.667], [8.778, 4.847, 6.482], [5.467, 7.858, 12.562], [7.301, 9.563, 7.022], [8.658, 9.953, 6.243], [0.347, 2.582, 13.355], [2.887, 7.108, 12.555], [10.303, 7.266, 7.408], [7.584, 1.91, 11.355], [10.142, 0.188, 8.338], [4.367, 7.405, 7.712], [8.21, 3.109, 10.484], [7.586, 9.566, 8.624], [0.325, 8.695, 6.754], [10.347, 1.604, 9.105], [0.586, 2.57, 6.479], [9.168, 4.073, 11.352], [6.732, 8.081, 6.619], [9.491, 9.374, 10.58], [4.197, 7.904, 10.297], [8.551, 8.844, 20.379], [5.052, 6.121, 20.579], [1.552, 7.595, 21.964], [8.395, 8.813, 16.12], [3.293, 1.199, 22.388], [10.298, -0.241, 20.858], [5.045, 3.592, 20.382], [10.298, 5.008, 20.865], [-0.116, 4.819, 18.666], [5.054, 7.594, 21.969], [5.015, 2.124, 12.01], [6.145, 4.081, 14.019], [6.799, -0.243, 20.866], [3.526, 5.062, 18.778], [6.797, 1.197, 22.393], [6.947, -0.386, 18.765], [10.302, 8.89, 22.332], [1.549, 6.12, 20.576], [9.785, 10.028, 18.604], [8.354, 4.166, 18.24], [1.548, 0.871, 20.572], [10.32, 6.694, 15.161], [8.546, 2.344, 21.969], [1.047, 3.164, 18.009], [4.663, 5.485, 16.246], [9.06, 4.197, 13.988], [8.405, 1.01, 18.267], [3.961, 0.264, 18.581], [1.546, 2.343, 21.966], [6.805, 8.89, 22.342], [0.6, 2.146, 16.307], [8.323, 3.759, 16.273], [3.301, 6.451, 22.388], [5.05, 2.58, 16.757], [2.947, 2.649, 18.043], [4.859, 2.15, 18.651], [0.262, 6.18, 16.979], [4.998, 6.154, 18.093], [10.298, 1.196, 22.389], [3.299, 5.008, 20.863], [8.55, 6.121, 20.578], [9.554, 2.384, 15.044], [3.565, 3.852, 16.29], [8.548, 0.874, 20.576], [5.174, 9.259, 17.973], [3.838, 7.792, 18.006], [3.304, 8.893, 22.34], [10.303, 6.448, 22.393], [9.702, 2.459, 18.502], [8.421, 8.254, 18.066], [5.057, 8.841, 20.383], [5.049, 0.87, 20.579], [6.942, 2.391, 18.618], [8.552, 7.594, 21.966], [6.798, 5.006, 20.867], [1.632, 4.628, 16.666], [7.26, 6.254, 15.121], [3.298, -0.243, 20.862], [6.789, 3.639, 22.343], [1.555, 8.842, 20.379], [8.814, 6.346, 17.617], [5.046, 2.345, 21.968], [5.672, 9.869, 16.208], [0.73, 7.834, 17.728], [7.296, 0.029, 14.935], [8.54, 3.593, 20.385], [6.803, 6.447, 22.394], [1.546, 3.592, 20.382], [8.647, 7.423, 14.491], [10.291, 3.639, 22.339], [3.294, 3.642, 22.34], [3.616, 3.145, 14.445], [5.197, 2.668, 13.683], [6.512, 7.662, 18.153], [8.566, 1.163, 13.929], [2.249, 3.024, 9.351], [7.542, 4.56, 14.868], [5.836, 1.202, 14.376], [6.651, 5.03, 18.777], [0.702, 9.641, 17.508], [2.144, 7.664, 18.905], [5.451, 5.898, 14.512], [8.351, 1.069, 16.339], [4.716, 0.919, 15.769], [2.177, 3.139, 13.324], [6.273, 10.222, 11.577]]}, "run_times": ["melt and quench of 2 cells with the learned potential PET-MAD, 64 runs (158 atoms): 1,994 to 8,509 s each on 4 vCPUs (AMD EPYC, Intel Xeon).", "r²SCAN relaxation, 126 runs (158 atoms): 89 to 1,089 s each on 16 vCPUs (AMD EPYC, Intel Xeon).", "HSE06 single point, 4 runs (158 atoms): 384 to 628 s each on 16 vCPUs (AMD EPYC, Intel Xeon)."]}